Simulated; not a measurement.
{"formula": "SrIn3", "space_group": "P6_3/mmc", "property": "core-level shift in X-ray photoemission", "of": {"line": "In 3d", "reference": "indium, in space group 139"}, "method": {"name": "r²SCAN without spin–orbit coupling, with a core electron lifted to the Fermi level on one atom in a supercell of 48 atoms, and the valence electrons relaxed (ΔSCF). Our own script subtracts the reference crystal's result", "program": "VASP 6.6.1", "known_error": "In our tests on 43 lines of metals it missed the measured shifts by 0.3 eV on average, and Pd's and Pt's in intermetallics were about 0.6 too high."}, "notes": ["A positive shift is a higher binding energy than the reference's. The initial-state part is from the level's depth in the ground state, and the screening part is positive where the hole is screened less well than in the reference. Satellites, vibrations and surfaces are left out.", "The level's depth is from the crystal's own cell, and the screening part from two runs of the supercell with the same settings, with the hole and without. There the hole's atom is a species of its own, and the others may have softer PAW files.", "The reference was calculated at its measured structure.", "The remaining notes are on the crystal's structure and ground state.", "A real form can lie above another if it is made at high pressure or temperature. DFT can also misrank two forms, as r²SCAN puts rutile above anatase, and hcp Co above bcc."], "structure": {"cell": {"a": 7.264, "c": 5.065}, "sites": [["Sr", "2c", "1/3", "2/3", 0.25], ["In", "6h", 0.8518, 0.7036, 0.25]], "relaxed_in": "r²SCAN", "starting_structure": "a calculated one from the Materials Project"}, "values": {"binding_energy_from_the_fermi_level_eV": 443.57, "binding_energy_shift_eV": -0.33, "initial_state_part_eV": -0.23, "screening_part_eV": -0.09, "counted_from": "the Fermi level", "reference_counted_from": "the Fermi level"}, "ground_state": {"method": "r²SCAN", "program": "our DFT code", "energy_above_hull_meV_per_atom": 57, "magnetic_order": "none"}, "notes_on_the_results": {"notes": ["The remaining notes are on the crystal's structure and ground state.", "Another structure of this formula, one from Alexandria in space group Cmcm, lies 19 meV per atom below the crystal."]}, "run_times": {"this_property": ["VASP, r²SCAN ground state with its core levels, 2 runs: 42 s (1 atom, 20×20×20 k-mesh) and 97 s (8 atoms, 490 k-points) on 16 vCPUs (AMD EPYC).", "VASP, r²SCAN ΔSCF core-level binding energy from a ground state and a core-hole run, 2 runs: 4.8 min (27 atoms, 75 k-points) and 9.9 min (48 atoms, 3×3×3 k-mesh) on 16 vCPUs (AMD EPYC).", "Together these used 4.5 vCPU-hours.", "Its runs, timed or not, include those on its reference."]}}